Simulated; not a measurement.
{"material": "amorphous W₇₀Al₃₀", "nominal_atomic_percent": {"Al": 30.0, "W": 70.0}, "how_its_cells_were_made": "The learned potential PET-MAD-S 1.6 cooled 6 melts of about 100 atoms (starting temperature 3200 to 3400 K) at 35 to 320 K/ps, with its pressure corrected to DFT's, to 45% of their starting temperature, and then to 300 K in a few ps. VASP, in r²SCAN at one k-point, without spin, then relaxed each glass's atoms and volume at 0 K. So fast a quench leaves more disorder than a real glass has, and the composition may really crystallise or unmix.", "cell": "Number 3 of 4. One cell's values scatter about the glass's.", "atoms_in_the_cell": {"Al": 30, "W": 70}, "structure": {"method": "A learned potential's quench, relaxed in r²SCAN by VASP.", "cubic_cell_side_angstrom": 11.676, "positions_angstrom": {"Al": [[6.57, 7.42, 0.17], [1.41, 7.49, 8.09], [4.72, 7.5, 5.27], [7.19, 4.86, 3.5], [1.83, 1.42, 2.05], [3.54, 10.87, 5.95], [3.3, 7.72, 3.16], [0.73, 8.68, 3.7], [3.33, 6.52, 9.62], [10.74, 5.19, 6.42], [10.45, 6.63, 8.72], [1.38, 11.63, 9.71], [7.47, 9.58, 2.66], [6.25, 7.66, 7.54], [1.51, 5.87, 1.7], [9.03, 6.23, 4.82], [1.1, 11.35, 4.99], [9.47, 10.84, 10.26], [0.34, 10.77, 2.16], [5.3, 1.8, 9.59], [1.69, 5.89, 5.5], [7.96, 1.96, 4.1], [11.07, 4.96, 10.63], [8.73, 1.46, 8.99], [4.65, 9.31, 1.26], [8.35, 3.76, 6.09], [9.69, 1.46, 1.81], [5.61, 2.33, 0.42], [9.74, 2.82, 11.1], [10.07, 5.18, 1.4]], "W": [[0.32, 3.3, 1.07], [11.36, 5.99, 3.68], [5.57, 3.34, 5.4], [3.84, 11.24, 8.91], [7.23, 8.14, 4.79], [10.99, 9.23, 8.77], [11.4, 7.77, 6.05], [1.94, 1.05, 7.26], [6.92, 0.42, 2.17], [0.4, 2.56, 9.69], [5.17, 9.75, 4.01], [2.98, 1.62, 4.51], [6.04, 6.08, 9.78], [2.96, 3.01, 8.74], [9.85, 3.76, 8.5], [11.57, 1.79, 3.8], [1.89, 8.59, 1.21], [9.91, 11.42, 3.75], [6.77, 11.24, 9.26], [4.22, 5.11, 3.72], [6.01, 4.97, 1.04], [2.34, 8.55, 5.63], [5.32, 8.84, 9.91], [3.84, 8.61, 7.74], [9.74, 1.42, 6.09], [5.49, 4.01, 7.99], [2.84, 10.52, 3.22], [5.97, 10.24, 6.89], [8.74, 10.78, 7.71], [10.01, 3.79, 3.73], [7.28, 3.49, 10.24], [3.85, 6.65, 0.63], [4.5, 4.17, 10.62], [7.33, 9.83, 0.01], [3.91, 5.88, 7.07], [8.46, 5.64, 10.86], [7.96, 8.5, 9.34], [9.65, 7.98, 11.17], [6.55, 5.76, 5.85], [9.61, 10.3, 1.26], [1.43, 10.1, 7.49], [10.65, 10.34, 6.08], [2.86, 1.9, 11.24], [2.59, 9.11, 10.19], [8.02, 5.67, 7.99], [5.59, 2.84, 2.93], [4.59, 1.32, 7.1], [11.12, 7.82, 1.62], [7.96, 3.35, 1.5], [7.12, 1.41, 6.84], [7.77, 0.9, 11.45], [1.46, 3.88, 3.7], [3.35, 3.69, 1.6], [8.49, 7.26, 1.99], [5.16, 11.49, 11.41], [5.82, 7.21, 2.74], [0.87, 7.14, 10.76], [4.27, 0.69, 2.03], [9.76, 8.7, 3.96], [7.86, 10.87, 5.16], [0.41, 2.91, 6.31], [0.01, 9.82, 11.32], [5.57, 0.58, 4.63], [8.84, 8.13, 6.86], [1.02, 4.9, 8.36], [11.64, 0.89, 0.08], [11.12, 0.6, 8.09], [2.95, 3.66, 6.11], [2.44, 11.02, 0.37], [1.91, 4.61, 10.97]]}}, "density": {"method": "The volume that VASP's r²SCAN gave after the learned potential's quench.", "known_error": "Against 31 measured amorphous metals it was 3% high on average, and its root-mean-square error in a change was 9%.", "g_per_cm3": 14.3}, "resistivity": {"method": "Calculated by the Kubo–Greenwood formula, in r²SCAN without spin, by our plane-wave PAW DFT code, at 500 eV on a shifted 3×3×3 mesh. The formula's delta function is broadened to a half-width of 0.1 eV at 1/e of its height. The conductivity is averaged over the axes. The structure is VASP's relaxed one, with no thermal motion, so the temperature enters only by the Fermi function. Spin–orbit coupling, localisation beyond the cell, and a real sample's impurities, voids and surfaces are left out.", "known_error": "It narrowly missed our bar on 93 measured amorphous metals with under 40% of Mn, Fe and Co. It was about 10% low on average, and the root-mean-square error of the logarithm was 26% (32% among films), against 53% for one constant. By a split made afterwards, the 71 that are based on transition metals give 21% against 28%, with 83% of clearly different pairs in the right order, where our bar is 85%. All ten that measure over 300 µΩ cm came out at 0.4 to 0.7 of that. Only one of the 93 held nitrogen, and none was a boride or phosphide of an early transition metal.", "cautions": ["Some of these results are doubtful; see the notes after them."], "at_300_k_microohm_cm": 203.0, "at_other_broadenings_microohm_cm": {"0.05 eV": 195.0, "0.2 eV": 193.0, "0.4 eV": 172.0}, "notes_on_the_results": {"cautions": ["In this cell, the program found no broadening at which the conductivity is level at 300 K.", "The ten checked alloys that were calculated at over 200 µΩ cm came out at 0.5 to 1.4 of their measured values, and mostly too low."]}}, "density_of_states": {"method": "Our sums over the same levels, in r²SCAN without spin, by our plane-wave PAW DFT code, each broadened by exp(−x²/s²) with s = 0.15 eV, and counting both spins.", "known_error": "It wasn't checked against measurements. A measured Sommerfeld coefficient is larger than the bare one, by the electrons' coupling to vibrations and spins.", "at_the_fermi_level_per_ev_and_atom": 0.49}, "run_times": ["r²SCAN ground state and Kubo–Greenwood sums in our DFT code (100 atoms): 165 s on 16 vCPUs (AMD EPYC)."]}